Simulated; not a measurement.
{"formula": "C17H13NO4Ti", "space_group": "P2_1", "property": "refractive index and optical absorption", "method": {"name": "r²SCAN+rVV10 by independent particles, moved to HSE06's gap, without excitons, local fields, phonons or spin–orbit coupling", "program": "dft", "known_error": "In our tests on three crystals of molecules or rare-gas atoms the refractive index was 6 to 9% too high, partly because their relaxed cells are denser than the measured ones."}, "notes": ["The onsets rest on HSE06's gap, which is too narrow in such crystals, and leave out excitons, which lower a real edge and so take back much of that error, or reverse it. In our two tests, that gap lay 0.3 and 0.4 eV above the measured edge of absorption.", "Coordinates of k are in the reciprocal axes of the conventional cell.", "The remaining notes are on the crystal's structure and ground state.", "In a crystal of molecules, the gap in r²SCAN+rVV10 was typically 35 to 45% narrower than by G₀W₀ in our tests."], "structure": {"cell": {"a": 7.898, "b": 7.633, "c": 11.34, "beta": 97.13}, "sites": [["N", "2a", 0.208, 0.0015, 0.2457], ["H", "2a", 0.0166, 0.7675, 0.9488], ["H", "2a", 0.0354, 0.7008, 0.5735], ["H", "2a", 0.061, 0.6481, 0.1631], ["H", "2a", 0.1406, 0.8531, 0.7634], ["H", "2a", 0.1873, 0.5708, 0.3872], ["H", "2a", 0.2196, 0.1555, 0.7121], ["H", "2a", 0.3112, 0.5987, 0.0264], ["H", "2a", 0.3161, 0.3202, 0.5247], ["H", "2a", 0.3072, 0.3538, 0.9043], ["H", "2a", 0.443, 0.6546, 0.8318], ["H", "2a", 0.4115, -0.0084, 0.8382], ["H", "2a", 0.4455, 0.6338, 0.5966], ["H", "2a", 0.4838, 0.9766, 0.611], ["Ti", "2a", 0.4159, 0.8121, 0.2535], ["C", "2a", 0.0143, 0.1684, 0.3447], ["C", "2a", 0.0239, 0.2057, 0.1358], ["C", "2a", 0.0443, 0.752, 0.7613], ["C", "2a", 0.1501, 0.0789, 0.1431], ["C", "2a", 0.1415, 0.0437, 0.3444], ["C", "2a", 0.1897, 0.6056, 0.1933], ["C", "2a", 0.2227, 0.9467, 0.4507], ["C", "2a", 0.237, 0.0142, 0.042], ["C", "2a", 0.2556, 0.5611, 0.3107], ["C", "2a", 0.2766, 0.2838, 0.7135], ["C", "2a", 0.32, 0.5739, 0.1204], ["C", "2a", 0.326, 0.3715, 0.614], ["C", "2a", 0.3216, 0.3901, 0.8142], ["C", "2a", 0.3933, 0.5473, 0.7757], ["C", "2a", 0.3964, 0.5359, 0.6524], ["C", "2a", 0.4283, 0.5132, 0.3123], ["C", "2a", 0.4674, 0.5192, 0.1929], ["O", "2a", 0.1749, 0.9654, 0.5492], ["O", "2a", 0.1945, 0.0658, 0.9396], ["O", "2a", 0.3548, 0.9022, 0.0743], ["O", "2a", 0.3456, 0.847, 0.427]], "relaxed_in": "r²SCAN+rVV10", "starting_structure": "a measured one from the Crystallography Open Database"}, "values": {"refractive_index_at_long_wavelengths": 1.9, "electronic_permittivity": 3.61, "refractive_index_at_589_nm": 1.97, "refractive_index_at_589_nm_by_polarisation": {"along b": 1.95, "at 24° from a": 1.96, "at 17° from c": 2.01}, "birefringence_at_long_wavelengths": 0.067, "birefringence_at_589_nm": 0.056, "abbe_number": 15, "onset_of_direct_absorption_at_1_per_μm_eV": 3.61, "onset_above_band_gap_eV": 0.0, "onset_of_direct_absorption_at_10_per_μm_eV": 3.67, "direct_absorption_at_589_nm_per_μm": 0, "efficiency_of_an_ideal_solar_cell_0.5_μm_thick_by_direct_absorption_percent": 0.9}, "ground_state": {"method": "r²SCAN+rVV10", "program": "dft", "energy_above_hull_meV_per_atom": 254, "magnetic_order": "none"}, "notes_on_the_results": {"notes": ["Every transition is moved up by 0.78 eV, which makes the least direct gap 3.61 eV, as in HSE06. That is also its band gap.", "The transition across r²SCAN+rVV10's least direct gap, at the zone-boundary point k = (0.5, 0.5, 0), is weak: its Kane energy 2|p|²/m is 0.64 eV, as a mean over polarisations. Several states lie at each end, and the Kane energy is summed over those at one end. The first transition at that point whose mean Kane energy is 1 eV or more lies 0.56 eV higher. But absorption is strong just above that gap, so the transition across the least direct gap doesn't describe the edge.", "The polarisations' onsets lie close together: their spread, from where one reaches 1 per μm to where all do, is 0.03 eV.", "Up to 11 eV, the mean ε₂, smoothed by 0.1 eV, has peaks of 2.1 at 4.2 eV, 6.4 at 5.0 eV, 3.3 at 6.4 eV and 4.1 at 7.8 eV."]}, "run_times": {"this_property": ["HSE06 single point with band energies (72 atoms, 18 k-points, bands at 6 k-points): 83 s on 32 vCPUs (Intel Xeon).", "r²SCAN+rVV10 single point with independent-particle optics (72 atoms, 24 k-points, 300 bands, k·p interpolation between the k-points): 1.9 min on 16 vCPUs (Intel Xeon).", "r²SCAN+rVV10 single point with independent-particle optics (72 atoms, 24 k-points, 1 k-point for the optics, 109 empty bands): 35 s on 16 vCPUs (AMD EPYC).", "Together these used 83 vCPU-minutes."]}}